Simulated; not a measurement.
{"fragment": "CHOH", "formula": "CH2O", "face": "Mo₃Si(110)", "about": "Part of a network of reactions for the thermal atomic layer deposition of Mo3Si on itself. The slab was cut from the crystal at rev-vdW-DF2's lattice (a = 4.891 Å), and is 6.7 Å thick, with its lowest 44% of atoms held and Si outermost. In rev-vdW-DF2 it had the lowest surface energy of 15 endings of 5 low-index faces that aren't polar, each in its smallest cell, at chemical potentials midway between those of the film's equilibria with its two neighbouring solids. In rev-vdW-DF2's tests of this slab with Cl, CO and an adatom, a finer k-mesh than the energies' moved an energy of adsorption by up to 0.008 eV (0.5%), a wider cell (where the site was the same) by 0.005 eV (0.3%), and more held layers by 0.05 eV (3.1%), where the percentages are of those energies' mean size.", "method": "Plane-wave PAW DFT. rev-vdW-DF2 made the structures and vibrations, from starts that learned potentials proposed, and r²SCAN+rVV10, optB88-vdW and RPBE are single points on those structures. optB88-vdW is close kin to rev-vdW-DF2, so their agreement shows little, and RPBE has no dispersion, so it binds large fragments too weakly. A star marks what is adsorbed. Each fragment is alone in its cell on a clean face, where a film that grows is crowded and rough. Energies are electronic, with no zero-point energy unless they say so. The slab is Mo48Si24, with its lowest 32 atoms held, in a cell of 1.35 nm² by 22.5 Å, with a dipole correction. Its k-mesh is 2×2 shifted for structures and 3×3 shifted for energies, which are extrapolated from a Gaussian smearing of 0.2 eV. Each energy had a search for lower electronic states. rev-vdW-DF2's also tested for a magnet, and the other methods have spin only where it found one. Free molecules and solids were relaxed in rev-vdW-DF2 too, in cells and meshes of their own, and each method has one cutoff for them and the slab. Atoms count as bonded within 1.22 times the sum of their covalent radii plus 0.1 Å, and hollows of different stacking aren't told apart. Wavenumbers are with the slab held still, so by the reduced mass the stretch of a bond to one of its atoms is too low, by up to about half where that atom is much the lighter.", "search": "The learned potential PET-MAD relaxed 40 starts, which were made by docking it at random sites. It then tried 16 changes to the lowest. Another learned potential relaxed 96 more starts. DFT relaxed 5 of the proposed structures.", "known_errors": ["Against 9 binding energies of H, O and small molecules on Ru, Rh and Ir, derived from measurements, the mean absolute error was 0.33 eV (29% of the mean size) in rev-vdW-DF2, 0.49 (43%) in r²SCAN+rVV10, 0.33 (29%) in optB88-vdW and 0.29 (25%) in RPBE. In rev-vdW-DF2, all of them were too strong. RPBE's error is mostly that of NH₃ and two alkanes, which it binds too weakly or not at all. In rev-vdW-DF2, 7 differences between them of over 0.2 eV (0.61 on average) were 25% off, and 100% had the right sign. So rev-vdW-DF2 missed our pass mark (0.2 eV and 25%, with differences under 50% off and 85% right in sign). Trends between faces are barely tested. No measured case had a halogen, a precursor or a large ligand, or was on Mo or a compound.", "A random 75 early fragments were searched again, about three times as hard and from another seed. In rev-vdW-DF2 that found a state over 0.1 eV lower (3% of a mean formation energy) in 6 of them, by at most 0.8 eV. The larger ones among them had had about 50 to 65 starts on PET-MAD, where later ones have 112."], "first_starts_that_became_something_else_on_PET-MAD": {"CH* + OH*": 1}, "formation_energy_eV": {"reaction": "CH4(g) + H2O(g) → CHOH* + 2 H2(g)", "rev-vdW-DF2": 1.47, "r²SCAN+rVV10": 1.62, "optB88-vdW": 1.44, "RPBE": 2.23, "range": "0.79 eV, 47% of their mean size (0.18 eV without RPBE)", "signs": "agree"}, "in_rev-vdW-DF2": {"bonded": "C to 1 Mo and 1 Si; O to 1 Mo", "bonds_to_the_slab_Å": {"C1–Si(s)": [1.9], "C1–Mo(s)": [2.18], "O3–Mo(s)": [2.25]}, "own_bonds_Å": {"C1–H2": 1.1, "C1–O3": 1.5, "O3–H4": 0.98}, "bader_charge_e": -1.03, "bader_charges_e": {"C1": -0.59, "H2": 0.05, "O3": -1.05, "H4": 0.55}, "work_function_eV": {"clean": 4.7, "with_it": 4.43}, "d_band_centre_of_the_bonded_atoms_when_clean_eV": -0.28, "largest_move_of_a_slab_atom_Å": 0.21, "wavenumbers_cm-1": "200 239 343 406 538 600 707 779 1118 1201 2983 3497", "poses_and_their_eV_above_it_on_the_structures_mesh": [["C to 1 Mo and 1 Si; O to 1 Mo", 0.0], ["C to 1 Mo and 1 Si; O to 1 Mo", 0.02], ["C to 1 Mo and 1 Si; O to 1 Mo", 0.05], ["C to 1 Mo", 0.11], ["C to 1 Mo and 1 Si", 0.13]], "structure_Å": "C1 0.00 0.00 1.25; H2 -0.55 -0.21 2.18; O3 1.27 0.72 1.58; H4 1.87 0.10 2.05; Mo(s) -1.08 0.75 -0.49; Si(s) 0.42 -1.39 0.03; Mo(s) 2.00 1.05 -0.52"}, "run_times": ["a search for a fragment's poses with the learned potential PET-MAD (76 atoms): 236 s on 16 vCPUs (AMD EPYC).", "relaxations with a learned potential, and not DFT (76 atoms): 14 s on one shared H100.", "rev-vdW-DF2 relaxation of a slab, 6 runs (72 to 76 atoms): 31 to 157 s each on 16 vCPUs (AMD EPYC).", "rev-vdW-DF2 single point on a slab, with a search for lower electronic states, 3 runs (72 to 76 atoms): 19 to 350 s each on 16 vCPUs (AMD EPYC).", "r²SCAN+rVV10 single point on a slab, with a search for lower electronic states, 2 runs (72 to 76 atoms): 95 to 221 s each on 16 vCPUs (AMD EPYC).", "optB88-vdW single point on a slab, with a search for lower electronic states, 2 runs (72 to 76 atoms): 30 to 64 s each on 16 vCPUs (AMD EPYC).", "RPBE single point on a slab, with a search for lower electronic states, 2 runs (72 to 76 atoms): 39 to 62 s each on 16 vCPUs (AMD EPYC).", "rev-vdW-DF2 force constants of an adsorbate by finite differences in the DFT code (76 atoms): 462 s on 16 vCPUs (AMD EPYC)."]}